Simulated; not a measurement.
{"subject": "A step of wet etching: the Si–O bond of Si(OSiH₃)₂(OH)–OSiH₃, attacked in water by water, helped by NH₃, with 3 further water molecules", "context": "The cluster is a free molecule that stands for one site of SiO₂, with no lattice to hold it. The etchant is met in ammonia and the SC-1 clean. Clusters and etchants are crossed systematically, so this needn't be a workable etch, and one step's rate isn't a film's etch rate.", "cluster_smiles": "O[Si:1](O[SiH3])(O[SiH3])[O:2][SiH3]", "etchant_smiles": "[OH2:3].N", "numbered_atoms": "1 is the centre, 2 leaves it, and 3 or an atom like it attacks. Protons on N, O, S and halogens are free to move, so the names are of the starting forms.", "total_charge": 0, "method": {"search": "A learned potential (OrbMol-v2), with a correction for the solvent that we fitted to DFT, searched at random for the complexes, intermediates and saddles, with protons passing directly or by way of the other molecules. It kept only paths on which the named etchant breaks the named bond, though a water may bind the centre too, and which leave the cluster's other bonds whole. So an attack by another of the molecules, on another bond or on a capping group may be faster. Most of that search ran on a quicker network that we taught to copy the potential, which then refined the lowest. All structures are closed shells, so no path by way of radicals, or of the solid's own electrons and holes, was searched.", "structures_and_vibrations": "B3LYP-D4 in PySCF, in a C-PCM continuum of water with SMD's radii (but at least 2 Å for metals), then converged the lowest candidates, followed each saddle downhill to both its ends by relaxations in short steps, and gave the vibrations, by differences of its forces. Its basis is def2-SVP on H to F, and def2-TZVP on heavier atoms without the main groups' f functions, with diffuse functions on N, chalcogens and halogens. Every structure, vibration and energy here is from DFT or beyond. ", "energies": "Final energies are single points by PySCF, in the def2-TZVPD basis with density fitting, in SMD's continuum of water at 25 °C, with SMD18's radii for Br and I and at least 2 Å for each metal. Elements past Kr have def2's scalar-relativistic core potentials, and there is no other relativity, no spin–orbit coupling and no counterpoise correction. The second continuum is C-PCM, with 1.2 times the van der Waals radii (1.32 Å for H, and at least 2.4 Å for metals) and no surface tensions. The values in a vacuum are on the same structures. There most ions with two or more negative charges don't bind their last electrons, which only the basis holds in. CCSD(T) is a composite estimate of its basis limit in a vacuum, with ωB97M-V's solvation energy added: Hartree–Fock in quadruple zeta, MP2's correlation extrapolated from triple and quadruple zeta (both by PySCF), and Psi4's DLPNO-CCSD(T) less its local MP2 in triple zeta, with its normal cut-offs, but for a tight one on pairs and looser ones on triples. The bases are jun-cc-pV(n+d)Z for H, B to F and Al to Cl, cc-pwCVnZ for the d block, and aug-cc-pwCVnZ less its highest diffuse shell for the heavier p block, with core potentials from Cu on. The d block's outer cores and the heavier p block's d shells are correlated, and other cores are frozen. On 14 small reactions of ours, the local approximation was 0.014 eV (0.6% of their mean size) from canonical CCSD(T) on average, and at most 0.04 eV (3%), and bound every complex a little too weakly.", "charges_and_bond_orders": "Charges, Wiberg's bond orders (both in intrinsic atomic orbitals) and frontier levels are ωB97M-V's in SMD. Atoms are numbered by their lines in that point's own structure, and angles are in degrees.", "free_energies": "A free energy adds to each method's energy the zero-point and thermal terms of a rigid rotor and harmonic oscillator, with Grimme's free-rotor entropy for soft modes, at 1 mol/L. Each state is the lowest arrangement that was found for it, with no symmetry number or entropy of conformers, so values are for one bond. Changes of conformer and of hydrogen bonds, the moves of protons away from an intermediate's centre or within the reactants' and products' complexes, and a metal's uptake of water are all taken to be fast.", "barriers_and_rates": "The barrier is the largest rise in free energy along the path, from the separate reactants, their complex, or any intermediate that is reached before that rise's top. B3LYP-D4, with estimated thermal terms, judges which minima off the path are so reached. But where such a minimum seemed deep enough to raise the barrier, and its way in lay within about 30 kJ/mol of that top, ωB97M-V at 25 °C settles it for all methods. Every method's barrier is along the path that is lowest by ωB97M-V, which needn't be its own lowest. Rates are Eyring's, with no tunnelling or recrossing. The continuum is that of pure water at 25 °C at every temperature, which is a rough stand-in for a hot or concentrated bath, and its own entropy is counted in the energy. Bringing molecules together costs a gas's entropy here, so a barrier from the separate reactants probably grows too fast with temperature, by roughly 15 kJ/mol in 100 K, and these rates give no reliable activation energy."}, "known_errors": "These calculations missed their check against measurements, in every method. On 31 measured rates of molecules in water, ωB97M-V's barriers are 13 kJ/mol (17%) off on average, which is over a hundredfold in rate. It orders 49 of 53 clearly different pairs of molecules' rates rightly, but its differences are about as far off as the measured ones are large. Against 19 etch rates of Si, Ge and their compounds, each taken as one site's barrier, it's 27 kJ/mol (30%) off, and orders only 16 of 21 clear pairs rightly, so it doesn't predict selectivities. Its 22 activation energies are 30 kJ/mol (51%) too low on average. No molecule tested an oxidation, fluoride's attack on Si, or any bond of Si or Ge but Si–O, and nothing tested HfO₂, ZrO₂, a low-k film or any III–V compound but AlN. For Si–O bonds, ωB97M-V's barriers are 13 kJ/mol (19%) too high on average for four methylsiloxanes with H₃O⁺ and OH⁻, but 30 (30%) too low against six etch rates of silica. Water's own path also runs in such a bath, so a barrier above water's doesn't mean that this etchant slows the step. In our own tests, three new searches in place of the one, with an earlier and less thorough way of following them up, moved 102 barriers by 4 kJ/mol (6%) on average, 13 of them by over 10, and by at most 26. Converging and vibrating the structures again in a triple-zeta basis on every atom moved 21 smaller cases' barriers by 1.2 kJ/mol (1.4%) on average, and by at most 4. The forces leave out the grid's response. Adding it, on a finer grid, moved 34 structures' free energies by 0.3 kJ/mol on average (0.4% of a typical barrier), and by at most 3.", "separate_reactants": {"about": "The zero of every level is the cluster alone at 1 mol/L, and the etchant together with its waters at 1 mol/L, each in the continuum.", "cluster": {"centre": "Si2", "centre's_charge": 1.96, "centre's_neighbours": [{"atoms": "Si2–O7", "group": "O(Si), which leaves", "length_ang": 1.622, "bond_order": 0.72, "charge": -1.02, "hydrogen_bonds_accepted": 0}, {"atoms": "Si2–O1", "group": "OH", "length_ang": 1.63, "bond_order": 0.76, "charge": -0.91, "hydrogen_bonds_accepted": 0, "angle_from_the_leaving_atom": 111}, {"atoms": "Si2–O3", "group": "O(Si)", "length_ang": 1.622, "bond_order": 0.72, "charge": -1.02, "hydrogen_bonds_accepted": 0, "angle_from_the_leaving_atom": 109}, {"atoms": "Si2–O5", "group": "O(Si)", "length_ang": 1.616, "bond_order": 0.73, "charge": -1.02, "hydrogen_bonds_accepted": 0, "angle_from_the_leaving_atom": 110}], "highest_filled_eV": -11.045, "lowest_empty_eV": 0.694}, "etchant_with_its_waters": {"molecules": "NH₃ + 4 H₂O", "highest_filled_eV": -10.638, "imaginary_modes_counted_as_real_per_cm": ["34i"]}}, "mechanism": "associative: the centre takes a new group, and the bond breaks afterwards", "lowest_path_found": [{"point": "the reactants' complex", "molecules": "Si₄H₉O₄⁻ + NH₄⁺ + 4 H₂O", "free_energy_at_25_C_kJ_per_mol": {"ωB97M-V": 16.3, "PBE0-D3(BJ)": 8.3, "r²SCAN-D4": 5.3, "LC-ωPBE-D3(BJ)": 11.9, "ωB97M-V in C-PCM": 21.8}, "energy_without_thermal_terms_by_ωB97M-V_kJ_per_mol": -53.6, "centre": "Si2", "centre's_charge": 1.88, "centre's_neighbours": [{"atoms": "Si2–O7", "group": "O(Si), which leaves", "length_ang": 1.642, "bond_order": 0.69, "charge": -1.02, "hydrogen_bonds_accepted": 0}, {"atoms": "Si2–O1", "group": "O", "length_ang": 1.582, "bond_order": 0.95, "charge": -1.04, "hydrogen_bonds_accepted": 3, "angle_from_the_leaving_atom": 111}, {"atoms": "Si2–O3", "group": "O(Si)", "length_ang": 1.656, "bond_order": 0.66, "charge": -1.01, "hydrogen_bonds_accepted": 1, "angle_from_the_leaving_atom": 107}, {"atoms": "Si2–O5", "group": "O(Si)", "length_ang": 1.64, "bond_order": 0.69, "charge": -1.01, "hydrogen_bonds_accepted": 0, "angle_from_the_leaving_atom": 108}]}, {"point": "saddle 1", "what": "Between the two ends of its descents, Si2–O12 forms and H31 moves from O12 to N10.", "unstable_mode_per_cm": "502i", "that_mode_mostly_changes": ["N10–H31", "O12–H31"], "free_energy_at_25_C_kJ_per_mol": {"ωB97M-V": 57.0, "PBE0-D3(BJ)": 57.1, "r²SCAN-D4": 45.6, "LC-ωPBE-D3(BJ)": 56.7, "ωB97M-V in C-PCM": 62.6}, "energy_without_thermal_terms_by_ωB97M-V_kJ_per_mol": -14.9, "centre": "Si2", "centre's_charge": 1.86, "centre's_neighbours": [{"atoms": "Si2–O7", "group": "O(Si), which leaves", "length_ang": 1.665, "bond_order": 0.65, "charge": -1.01, "hydrogen_bonds_accepted": 0}, {"atoms": "Si2–O1", "group": "OH", "length_ang": 1.658, "bond_order": 0.74, "charge": -0.92, "hydrogen_bonds_accepted": 0, "angle_from_the_leaving_atom": 122}, {"atoms": "Si2–O3", "group": "O(Si)", "length_ang": 1.735, "bond_order": 0.57, "charge": -1.03, "hydrogen_bonds_accepted": 0, "angle_from_the_leaving_atom": 93}, {"atoms": "Si2–O5", "group": "O(Si)", "length_ang": 1.673, "bond_order": 0.66, "charge": -1.02, "hydrogen_bonds_accepted": 0, "angle_from_the_leaving_atom": 117}, {"atoms": "Si2–O12", "group": "OH₂", "length_ang": 1.924, "bond_order": 0.4, "charge": -0.74, "hydrogen_bonds_accepted": 1, "angle_from_the_leaving_atom": 86}], "other_changing_bonds": [{"atoms": "N10–H31", "length_ang": 1.369, "bond_order": 0.37}, {"atoms": "O12–H31", "length_ang": 1.149, "bond_order": 0.49}]}, {"point": "intermediate 1", "what": "an adduct", "molecules": "Si₄H₁₁O₅⁻ + NH₄⁺ + 3 H₂O", "free_energy_at_25_C_kJ_per_mol": {"ωB97M-V": 34.7, "PBE0-D3(BJ)": 33.7, "r²SCAN-D4": 26.6, "LC-ωPBE-D3(BJ)": 33.1, "ωB97M-V in C-PCM": 38.8}, "energy_without_thermal_terms_by_ωB97M-V_kJ_per_mol": -54.4, "centre": "Si2", "centre's_charge": 1.85, "centre's_neighbours": [{"atoms": "Si2–O7", "group": "O(Si), which leaves", "length_ang": 1.806, "bond_order": 0.5, "charge": -1.02, "hydrogen_bonds_accepted": 1}, {"atoms": "Si2–O1", "group": "OH", "length_ang": 1.697, "bond_order": 0.66, "charge": -0.87, "hydrogen_bonds_accepted": 1, "angle_from_the_leaving_atom": 89}, {"atoms": "Si2–O3", "group": "O(Si)", "length_ang": 1.737, "bond_order": 0.56, "charge": -1.03, "hydrogen_bonds_accepted": 0, "angle_from_the_leaving_atom": 177}, {"atoms": "Si2–O5", "group": "O(Si)", "length_ang": 1.678, "bond_order": 0.65, "charge": -1.01, "hydrogen_bonds_accepted": 0, "angle_from_the_leaving_atom": 89}, {"atoms": "Si2–O12", "group": "OH", "length_ang": 1.694, "bond_order": 0.66, "charge": -0.87, "hydrogen_bonds_accepted": 1, "angle_from_the_leaving_atom": 89}], "imaginary_modes_counted_as_real_per_cm": ["12i"]}, {"point": "saddle 2", "what": "Between the two ends of its descents, Si2–O7 breaks.", "unstable_mode_per_cm": "174i", "that_mode_mostly_changes": ["Si2–O7"], "free_energy_at_25_C_kJ_per_mol": {"ωB97M-V": 58.6, "PBE0-D3(BJ)": 54.6, "r²SCAN-D4": 48.8, "LC-ωPBE-D3(BJ)": 59.0, "ωB97M-V in C-PCM": 60.7}, "energy_without_thermal_terms_by_ωB97M-V_kJ_per_mol": -19.8, "centre": "Si2", "centre's_charge": 1.89, "centre's_neighbours": [{"atoms": "Si2–O7", "group": "O(Si), which leaves", "length_ang": 2.363, "bond_order": 0.2, "charge": -1.06, "hydrogen_bonds_accepted": 1}, {"atoms": "Si2–O1", "group": "OH", "length_ang": 1.655, "bond_order": 0.71, "charge": -0.87, "hydrogen_bonds_accepted": 1, "angle_from_the_leaving_atom": 77}, {"atoms": "Si2–O3", "group": "O(Si)", "length_ang": 1.657, "bond_order": 0.67, "charge": -1.02, "hydrogen_bonds_accepted": 0, "angle_from_the_leaving_atom": 172}, {"atoms": "Si2–O5", "group": "O(Si)", "length_ang": 1.634, "bond_order": 0.7, "charge": -1.01, "hydrogen_bonds_accepted": 0, "angle_from_the_leaving_atom": 84}, {"atoms": "Si2–O12", "group": "OH", "length_ang": 1.653, "bond_order": 0.72, "charge": -0.87, "hydrogen_bonds_accepted": 1, "angle_from_the_leaving_atom": 77}]}, {"point": "the products' complex", "molecules": "Si₃H₈O₄ + SiH₃O⁻ + NH₄⁺ + 3 H₂O", "free_energy_at_25_C_kJ_per_mol": {"ωB97M-V": 23.6, "PBE0-D3(BJ)": 11.8, "r²SCAN-D4": 5.1, "LC-ωPBE-D3(BJ)": 20.6, "ωB97M-V in C-PCM": 28.4}, "energy_without_thermal_terms_by_ωB97M-V_kJ_per_mol": -53.6, "centre": "Si2", "centre's_charge": 1.93, "centre's_neighbours": [{"atoms": "Si2–O7", "group": "O(Si), which leaves", "length_ang": 3.452, "bond_order": 0, "charge": -1.02, "hydrogen_bonds_accepted": 3}, {"atoms": "Si2–O1", "group": "OH", "length_ang": 1.63, "bond_order": 0.76, "charge": -0.93, "hydrogen_bonds_accepted": 1}, {"atoms": "Si2–O3", "group": "O(Si)", "length_ang": 1.618, "bond_order": 0.74, "charge": -1.01, "hydrogen_bonds_accepted": 0}, {"atoms": "Si2–O5", "group": "O(Si)", "length_ang": 1.629, "bond_order": 0.72, "charge": -1.01, "hydrogen_bonds_accepted": 0}, {"atoms": "Si2–O12", "group": "OH", "length_ang": 1.64, "bond_order": 0.74, "charge": -0.92, "hydrogen_bonds_accepted": 1}]}], "barrier": {"at_25_C_kJ_per_mol": {"ωB97M-V": 58.6, "PBE0-D3(BJ)": 57.1, "r²SCAN-D4": 48.8, "LC-ωPBE-D3(BJ)": 59.0, "ωB97M-V in C-PCM": 62.6}, "range_over_the_methods_kJ_per_mol": 13.8, "that_range_as_percent_of_ωB97M-V's_barrier": 24, "by_ωB97M-V_it_runs": "from the separate reactants to saddle 2", "its_parts_by_ωB97M-V_kJ_per_mol": {"energy_in_a_vacuum": -25.1, "the_continuum": 5.4, "zero_point_energy": 15.5, "thermal_enthalpy": -5.5, "minus_T_times_entropy": 68.4}, "the_same_rise_by_the_structures'_B3LYP-D4_kJ_per_mol": 61.4}, "rates": [{"celsius": 25, "barrier_by_ωB97M-V_kJ_per_mol": 58.6, "log10_of_the_rate_per_second_with_1_mol_per_L_of_etchant": {"ωB97M-V": 2.5, "PBE0-D3(BJ)": 2.8, "r²SCAN-D4": 4.2, "LC-ωPBE-D3(BJ)": 2.5, "ωB97M-V in C-PCM": 1.8}, "log10_of_the_dilute_rate_constant_from_the_separate_reactants_by_ωB97M-V_L_per_mol_s": 2.5}, {"celsius": 80, "barrier_by_ωB97M-V_kJ_per_mol": 71.0, "log10_of_the_rate_per_second_with_1_mol_per_L_of_etchant": {"ωB97M-V": 2.4, "PBE0-D3(BJ)": 2.6, "r²SCAN-D4": 3.8, "LC-ωPBE-D3(BJ)": 2.3, "ωB97M-V in C-PCM": 1.8}}], "net_reaction": {"about": "That bond's reaction with the neutral reagent, between separate molecules in the continuum with no explicit water, each at 1 mol/L but for water, which is pure. Against eight measured equilibria, ωB97M-V's net reactions are 28 kJ/mol (109%) too favourable for the four in which HF replaces a borate's OH, and 6 (47%) off on average for the rest.", "smiles": "O + O[Si](O[SiH3])(O[SiH3])O[SiH3] >> O[SiH3] + O[Si](O)(O[SiH3])O[SiH3]", "free_energy_at_25_C_kJ_per_mol": {"ωB97M-V": 3.9, "PBE0-D3(BJ)": 5.3, "r²SCAN-D4": 3.0, "LC-ωPBE-D3(BJ)": 7.3, "CCSD(T)": 6.0, "ωB97M-V in C-PCM": 4.2}, "energy_without_thermal_terms_by_ωB97M-V_kJ_per_mol": 19.4}, "other_saddles_or_held_points": {"about": "These are the structures' own B3LYP-D4 energies, with no thermal terms, above the reactants' complex. None is on the paths above.", "list": [{"between": ["intermediate 1", "an adduct"], "is_a_saddle": true, "energy_kJ_per_mol": 57.5, "changing_bonds_ang": ["N–H 1.38", "O–H 1.14"]}, {"between": ["the reactants' complex", "an adduct"], "is_a_saddle": true, "energy_kJ_per_mol": 61.1, "changing_bonds_ang": ["Si–O 2.28"]}]}, "starts_in_the_search": 10012, "series": ["Si–OSiH₃, with OH or OSiH₃ on the centre, in which what changes is the number of OSiH₃ groups on the centre", "Si(OSiH₃)₂R–OSiH₃, in which what changes is the group R on the centre", "Si(OH)–OSiH₃, with OSiH₃ or NHSiH₃ on the centre, in which what changes is the number of NHSiH₃ groups on the centre", "M(OSiH₃)₂(OH)–OSiH₃, in which what changes is the element M", "Si(OSiH₃)₂(OH)–OSiH₃ with each etchant"], "structures_ang": {"the separate cluster": ["O -2.136 1.673 -0.412", "Si -0.853 0.694 -0.181", "O -0.679 -0.334 -1.424", "Si -0.400 -1.881 -1.924", "O -1.164 -0.119 1.180", "Si -0.639 -0.753 2.608", "O 0.509 1.562 -0.025", "Si 2.131 1.660 -0.311", "H -2.162 2.243 -1.194", "H -0.120 -2.741 -0.749", "H 0.766 -1.879 -2.837", "H -1.598 -2.378 -2.639", "H -0.802 -2.225 2.562", "H 0.788 -0.408 2.813", "H -1.459 -0.191 3.706", "H 2.403 2.894 -1.083", "H 2.575 0.473 -1.080", "H 2.839 1.712 0.989"], "the reactants' complex": ["O 0.258 -1.109 -0.810", "Si -0.740 0.018 -0.326", "O -1.336 -0.254 1.195", "Si -2.812 -0.206 1.943", "O -2.068 0.175 -1.274", "Si -2.720 0.889 -2.601", "O 0.014 1.476 -0.277", "Si 0.124 2.910 0.518", "O 1.284 -2.920 0.824", "N 2.775 -0.119 -0.865", "O 2.864 0.778 1.806", "O 0.984 -0.970 2.752", "O 0.017 -2.148 -3.265", "H 3.479 -0.832 -1.078", "H -3.428 1.132 1.773", "H -3.711 -1.239 1.373", "H -2.580 -0.476 3.379", "H -4.185 0.675 -2.567", "H -2.158 0.279 -3.833", "H -2.427 2.343 -2.601", "H 1.448 3.504 0.225", "H -0.941 3.830 0.049", "H -0.024 2.705 1.979", "H 0.675 -3.668 0.914", "H 0.842 -2.291 0.180", "H 2.865 0.649 -1.537", "H 1.796 -0.536 -0.918", "H 2.921 0.244 0.106", "H 3.682 0.620 2.299", "H 2.198 0.159 2.205", "H 0.142 -0.623 2.400", "H 1.149 -1.757 2.177", "H -0.470 -1.495 -3.789", "H 0.083 -1.743 -2.356"], "saddle 1": ["O 1.819 0.357 0.684", "Si 0.745 -0.306 -0.392", "O 1.987 -1.258 -1.142", "Si 2.158 -2.868 -1.327", "O 0.380 0.497 -1.814", "Si 1.018 0.356 -3.325", "O -0.173 -1.641 -0.007", "Si -1.039 -2.459 1.108", "O 1.159 2.280 2.664", "N -2.853 0.345 -0.788", "O -1.039 0.735 3.138", "O -0.666 0.735 0.399", "O -0.045 3.401 0.464", "H 1.764 2.503 3.387", "H 1.069 -3.475 -2.137", "H 2.212 -3.586 -0.025", "H 3.442 -3.111 -2.037", "H 0.847 -1.008 -3.883", "H 2.454 0.727 -3.366", "H 0.266 1.306 -4.183", "H -1.225 -3.847 0.620", "H -0.324 -2.492 2.408", "H -2.374 -1.843 1.312", "H -1.015 0.670 2.153", "H 1.514 1.011 1.345", "H 0.392 1.808 3.069", "H -3.112 1.146 -1.370", "H -3.622 0.177 -0.135", "H -2.789 -0.471 -1.403", "H -1.877 1.176 3.343", "H -1.669 0.566 -0.137", "H -0.492 1.709 0.333", "H 0.496 3.219 1.266", "H 0.595 3.643 -0.223"], "intermediate 1": ["O -1.046 -0.117 -0.842", "Si 0.331 -0.780 -0.104", "O -0.651 -1.483 1.144", "Si -2.216 -1.766 1.466", "O 0.902 -2.271 -0.622", "Si 0.759 -3.793 -0.024", "O 1.342 0.024 -1.367", "Si 2.363 -0.652 -2.453", "O -0.008 1.576 2.949", "N 1.075 2.784 -1.184", "O -2.837 1.827 -0.102", "O 1.211 0.038 1.089", "O -0.721 3.305 0.889", "H -0.830 0.310 -1.684", "H -2.936 -0.524 1.865", "H -2.946 -2.358 0.312", "H -2.301 -2.724 2.600", "H 1.300 -3.899 1.354", "H 1.553 -4.678 -0.912", "H -0.647 -4.268 -0.028", "H 2.952 0.466 -3.241", "H 1.678 -1.561 -3.408", "H 3.485 -1.389 -1.817", "H 0.420 0.938 2.322", "H -0.798 1.117 3.274", "H 1.205 1.746 -1.297", "H 0.692 3.177 -2.050", "H 0.413 2.982 -0.386", "H -2.251 1.058 -0.305", "H -3.419 1.518 0.608", "H 1.981 3.224 -0.996", "H 1.948 0.550 0.727", "H -1.539 2.865 0.555", "H -0.468 2.759 1.671"], "saddle 2": ["O -1.049 -0.098 -0.861", "Si 0.024 -0.870 0.135", "O -1.015 -1.409 1.308", "Si -2.557 -1.915 1.530", "O 0.643 -2.240 -0.506", "Si 0.910 -3.824 -0.165", "O 1.440 0.206 -1.421", "Si 2.422 -0.621 -2.397", "O 0.196 1.811 2.957", "N 1.152 2.834 -1.219", "O -2.859 1.819 -0.062", "O 1.058 -0.025 1.108", "O -0.728 3.365 0.837", "H -0.559 0.290 -1.609", "H -3.466 -0.751 1.690", "H -3.021 -2.726 0.375", "H -2.605 -2.741 2.759", "H 1.928 -3.954 0.907", "H 1.403 -4.475 -1.400", "H -0.346 -4.479 0.277", "H 3.243 0.305 -3.240", "H 1.699 -1.515 -3.352", "H 3.399 -1.485 -1.666", "H 0.496 1.083 2.363", "H -0.528 1.430 3.476", "H 1.299 1.770 -1.334", "H 0.799 3.233 -2.094", "H 0.463 3.027 -0.451", "H -2.271 1.080 -0.343", "H -3.397 1.448 0.654", "H 2.043 3.287 -0.994", "H 1.742 0.387 0.549", "H -1.536 2.879 0.552", "H -0.423 2.875 1.636"], "the products' complex": ["O -1.050 -0.249 -0.275", "Si -0.385 -1.339 0.738", "O -1.501 -1.782 1.823", "Si -2.306 -1.500 3.231", "O 0.107 -2.651 -0.093", "Si 0.383 -3.275 -1.595", "O 0.736 0.748 -1.772", "Si 0.707 0.638 -3.387", "O -2.300 1.822 1.058", "N 0.963 2.942 -0.236", "O 2.736 -0.061 -0.248", "O 0.885 -0.712 1.564", "O 0.172 1.959 2.338", "H -0.377 0.185 -0.930", "H -3.439 -0.579 2.977", "H -2.817 -2.795 3.735", "H -1.389 -0.895 4.226", "H 0.675 -4.717 -1.436", "H 1.542 -2.594 -2.219", "H -0.814 -3.093 -2.451", "H 0.443 1.956 -4.041", "H -0.356 -0.298 -3.862", "H 2.001 0.138 -3.939", "H -1.954 1.069 0.522", "H -3.083 1.471 1.508", "H 0.871 2.110 -0.901", "H 1.921 3.304 -0.261", "H 0.322 3.690 -0.519", "H 3.162 -0.845 -0.624", "H 2.047 0.220 -0.923", "H 0.730 2.638 0.737", "H 1.672 -0.486 0.989", "H 0.467 1.034 2.210", "H -0.771 1.948 2.054"]}, "run_times": ["search by a learned potential (OrbMol-v2) plus a model of solvation (34 atoms): 912 s on 32 vCPUs (AMD EPYC).", "convergence of saddles, with the descents to their ends, by B3LYP-D4 in C-PCM water, in PySCF, 4 runs (34 atoms): 908 to 1,489 s each on 16 vCPUs (AMD EPYC).", "relaxation of the lowest candidates by B3LYP-D4 in C-PCM water, in PySCF, 4 runs (34 atoms): 79 to 823 s each on 16 vCPUs (AMD EPYC).", "vibrations by B3LYP-D4 in C-PCM water, in PySCF, 5 runs (34 atoms): 907 to 1,277 s each on 32 vCPUs (AMD EPYC, Intel Xeon).", "search by a learned potential (OrbMol-v2) plus a model of solvation, 3 runs (15 to 18 atoms): 133 to 433 s each on 16 vCPUs (AMD EPYC).", "relaxation of the lowest candidates by B3LYP-D4 in C-PCM water, in PySCF (18 atoms): 395 s on 8 vCPUs (AMD EPYC).", "vibrations by B3LYP-D4 in C-PCM water, in PySCF, 2 runs (15 to 18 atoms): 145 to 315 s each on 16 vCPUs (AMD EPYC).", "relaxation of the lowest candidates by B3LYP-D4 in C-PCM water, in PySCF, 4 runs (3 to 16 atoms): 17 to 315 s each on 4 vCPUs (AMD EPYC, Intel Xeon).", "vibrations by B3LYP-D4 in C-PCM water, in PySCF, 3 runs (3 to 16 atoms): 7 to 267 s each on 4 vCPUs (AMD EPYC).", "search by a learned potential (OrbMol-v2) plus a model of solvation, 2 runs (3 to 6 atoms): 10 to 18 s each on 4 vCPUs (AMD EPYC).", "def2-TZVPD single points in PySCF, in four functionals in SMD water, and in ωB97M-V also in C-PCM and a vacuum, 5 runs (34 atoms): 859 to 1,020 s each on 8 vCPUs (AMD EPYC, Intel Xeon).", "def2-TZVPD single points in PySCF, in four functionals in SMD water, and in ωB97M-V also in C-PCM and a vacuum, 5 runs (3 to 18 atoms): 18 to 286 s each on 4 vCPUs (AMD EPYC)."]}